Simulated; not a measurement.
{"formula": "Cu3PSe4", "space_group": "Pmn2_1", "property": "point defect", "of": {"defect": "interstitial Cu"}, "method": {"name": "HSE06 supercell at one k-point, with the atoms held where r²SCAN left them after a search in PBEsol, and corrected for its size", "program": "VASP 6.6.1, with our DFT code for the band gap and the permittivities, and pydefect 0.10.1 for the correction", "known_error": "This sort of defect wasn't checked systematically, but donors' levels deeper than 0.1 eV were 0.3 eV from measured ones on average, and anion vacancies' 0.5 eV."}, "notes": ["Charges from +3 to −1 were calculated, in a supercell of 64 atoms whose images lie 12.0 Å apart. There, at one mean-value k-point, away from Γ, VASP relaxed nine defect structures with PBEsol, and then, with r²SCAN, the best at each charge that the defect held. A relaxation stops, often at its first step in the second functional, once it is predicted to gain under 4 meV more in the first or 8 meV in the second, and that gain is counted. One that runs out of steps may have up to 50 meV left. The size correction (after Kumagai and Oba) uses a static permittivity of 12.3 to 13.1 by axis, from our DFT code's perturbation theory with r²SCAN. That functional gives this crystal a direct gap of only 0.34 eV, so the permittivity is a rough one, from a coarse k-mesh that avoids the points of high symmetry.", "Only its likeliest places were calculated, so a lower one may have been missed. Only the nearest neighbours are listed, so longer bonds may be left out.", "The remaining notes are on the crystal's structure and ground state.", "r²SCAN puts Cu's and Ag's filled d levels too high, so such a compound's gap is typically 0.6 to 1.1 eV too narrow, and can close."], "caution": "Some of these results are doubtful; see the notes after them.", "structure": {"cell": {"a": 7.675, "b": 6.668, "c": 6.377}, "sites": [["Cu", "2a", 0, 0.1539, 0], ["Cu", "4b", 0.2465, 0.3242, 0.4897], ["P", "2a", 0, 0.8275, 0.4989], ["Se", "2a", 0, 0.1453, 0.623], ["Se", "2a", 0, 0.8214, 0.1423], ["Se", "4b", 0.2427, 0.6639, 0.6168]], "relaxed_in": "r²SCAN", "starting_structure": "a measured one from the Crystallography Open Database"}, "values": {"host_band_gap_eV": 1.06}, "ground_state": {"method": "r²SCAN", "program": "our DFT code", "energy_above_hull_meV_per_atom": 0, "magnetic_order": "none"}, "notes_on_the_results": {"notes": ["VASP then ran HSE06 on two of the defect's structures and on the perfect cell, with the atoms held. Those are the states that were stable in r²SCAN or might become so, and the hybrid hasn't tested any other charge. The valence-band top is the perfect cell's highest level, moved by r²SCAN's step from its k-point to the true top, and the gap of 1.1 eV is HSE06's by our DFT code.", "As the Fermi level rises through the gap, the defect's charge seems to go from +1 to −1. (+1/−1) isn't settled: at a charge of 0, not every starting structure settled in the search for a distortion that traps its electron. Whatever that state's energy, the charges +1 and −1 cross 1.04 eV above the valence-band top and 0.02 eV below the conduction-band bottom, so the donor level is at least that deep. The charge of −1 may not be stable at all, since the state at a charge of 0 may lie lower.", "Counting from the valence-band top, the study from r²SCAN's energies, in the same gap, has (+1/−1) unsettled at 0.81 eV.", "At a charge of +1, it has 4 Cu at 2.52 to 3.05 Å and 6 Se at 2.57 to 2.95 Å. At a charge of −1, it has 1 P at 2.38 Å, 5 Cu at 2.62 to 2.81 Å and 3 Se at 2.63 to 2.71 Å.", "Where Cu has a partly filled d or f shell, its levels are less sure, since its structures and spins are r²SCAN's, and a hybrid too can misplace such a shell. Not every starting structure settled in the search for a distortion that traps an electron at a charge of +1, so a lower state at a charge of 0 may have been missed."]}, "run_times": {"this_property": ["Our DFT code, r²SCAN single point (16 atoms, 36 k-points): 10 s on 4 vCPUs (AMD EPYC).", "Our DFT code, HSE06 single point with band energies (16 atoms, 54 k-points, bands at 3 k-points): 4.8 min on 16 vCPUs (AMD EPYC).", "Our DFT code, r²SCAN single point with band energies (16 atoms, 64 k-points, bands at 4 k-points): 28 s on 4 vCPUs (AMD EPYC).", "Our DFT code, r²SCAN DFPT permittivity and Born charges with their ground state (16 atoms, 36 k-points): 5.7 min on 16 vCPUs (AMD EPYC).", "Our DFT code, r²SCAN DFPT Γ-point phonons with their ground state (16 atoms, 36 k-points): 51 min on 16 vCPUs (AMD EPYC).", "pydefect, finite-size charge corrections, 11 runs: 2 to 3 s each on 4 vCPUs (AMD EPYC), summing to 25 s.", "Its runs, timed or not, include those on the perfect crystal, and the semilocal search for the defect's structures."]}}